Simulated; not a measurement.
{"formula": "Li2MnP4O12", "space_group": "Pnma", "property": "relaxed structure and formation energy", "method": {"name": "r²SCAN+U (U = 1.7 eV on Mn)", "program": "dft", "known_error": "On oxides and halides with a U in our tests, it missed measured formation enthalpies by 0.03 eV per atom and volumes by 1% on average. Its competing phases and elements may have used any of our builds. Put on one zero, their energies agreed within 0.13 meV per atom in nine of ten, but about one magnetic run in fifty ended in another state."}, "notes": ["The hull is built from a list of measured and predicted phases of these elements, in the same method. Most of those were relaxed by a learned potential and then loosely by DFT, which in a few left the potential's cell as it was.", "The energies of the metals with a U, and of O₂, F₂ and Cl₂, each have a shift that is fitted to measured formation enthalpies.", "A label such as P1 counts that element's sites, in the structure's order.", "The formation energy is relative to bcc Li, Mn's fitted energy, black P (measured enthalpies usually start from red P or else from white P, which lies higher) and O₂'s fitted energy.", "In our tests on oxides of divalent Mn or Ni, the gap in r²SCAN with a U was mostly too narrow, by up to 1.8 eV.", "r²SCAN+U can choose the wrong magnetic order, or give one to a crystal that really has none."], "caution": "Some of these results are doubtful; see the notes after them.", "structure": {"cell": {"a": 9.438, "b": 9.31, "c": 10.093}, "sites": [["Li", "8d", 0.0057, 0.1013, 0.1741], ["Mn", "4c", 0.0121, 0.25, 0.8044], ["P", "4c", 0.2272, 0.25, 0.5154], ["P", "4c", 0.3057, 0.25, 0.1059], ["P", "8d", 0.2081, 0.5367, 0.3877], ["O", "4c", 0.1446, 0.25, 0.6394], ["O", "4c", 0.1495, 0.25, 0.1253], ["O", "4c", 0.3855, 0.25, 0.52], ["O", "4c", 0.4012, 0.25, 0.2228], ["O", "8d", 0.1166, 0.5707, 0.2711], ["O", "8d", 0.135, 0.0587, 0.8781], ["O", "8d", 0.1477, 0.6162, 0.5161], ["O", "8d", 0.1722, 0.1241, 0.4217]], "relaxed_in": "r²SCAN+U (U = 1.7 eV on Mn)", "before_relaxation": {"source": "a measured one from the Crystallography Open Database", "space_group": "Pnma", "cell": {"a": 9.429, "b": 9.275, "c": 10.097}, "sites": [["Li", "8d", 0.0036, 0.1031, 0.1695], ["Mn", "4c", 0.0123, 0.25, 0.803], ["P", "4c", 0.2272, 0.25, 0.5157], ["P", "4c", 0.3053, 0.25, 0.1068], ["P", "8d", 0.2078, 0.5374, 0.3897], ["O", "4c", 0.1466, 0.25, 0.6398], ["O", "4c", 0.1497, 0.25, 0.1253], ["O", "4c", 0.3856, 0.25, 0.5198], ["O", "4c", 0.4004, 0.25, 0.2237], ["O", "8d", 0.1164, 0.5724, 0.2739], ["O", "8d", 0.1355, 0.0595, 0.8797], ["O", "8d", 0.1481, 0.6163, 0.5177], ["O", "8d", 0.1725, 0.1237, 0.423]]}}, "values": {"formation_energy_eV_per_atom": -2.487, "energy_above_hull_meV_per_atom": 10, "band_gap_eV": 4.65, "gap_is_direct": true, "least_direct_gap_eV": 4.65, "density_g_per_cm3": 2.88, "volume_Å3_per_atom": 11.67, "magnetic_order": "antiferromagnetic", "kind_of_order_is_decided_in_this_method": true, "net_moment_μB_per_formula_unit": 0.0, "dimensions_of_bonding": 3, "is_polar": false, "nearest_neighbours_Å": {"P–O": 1.47, "Li–O": 1.99, "Mn–O": 2.08}, "neighbours": {"Li": "5 O (4 at 1.99 to 2.15 and 1 at 2.65 Å) [1 more O at 2.96 Å]", "Mn": "6 O at 2.08 to 2.25 Å [MnO₆ octahedron, angles 78 to 105°]", "P1, P2 and P3": "4 O at 1.47 to 1.60 Å", "O1": "1 P at 1.47 Å and 1 Mn at 2.08 Å (P–O–Mn 175°)", "O2 and O4": "1 P at 1.49 Å and 2 Li at 1.99 to 2.00 Å", "O3": "1 P at 1.49 Å, 1 Mn at 2.14 Å (P–O–Mn 126°) and 2 Li at 2.65 Å", "O5 and O6": "1 P at 1.49 to 1.50 Å, 1 Li at 2.06 to 2.15 Å and 1 Mn at 2.20 to 2.25 Å", "O7 and O8": "2 P at 1.57 to 1.60 Å (136 to 139° apart)"}, "shortest_distances_of_other_pairs_Å": {"Li–Li": 2.77, "Li–Mn": 3.28}, "lowest_mixture_of_other_formulas": [{"formula": "LiMnP3O9", "space_group": "P2_12_12_1", "share_of_atoms": 0.737, "formation_energy_eV_per_atom": -2.479, "structure_is_from": "the Materials Project"}, {"formula": "LiPO3", "space_group": "P2/c", "share_of_atoms": 0.263, "formation_energy_eV_per_atom": -2.547}], "energy_above_that_mixture_meV_per_atom": 10}, "measured": ["Measured at an unlisted temperature: a = 9.429 Å, b = 9.275 Å and c = 10.097 Å (Moutataouia et al., Acta Crystallographica E, 2013; COD 2239107). The relaxed volume is 0.4% larger. In the measured cell, the relaxed fractional coordinates put every atom within 0.06 Å of its measured place.", "Measured: volume 11.62 Å³/atom (296 K, diffraction)."], "notes_on_the_results": {"notes": ["DFT reaches this structure both by itself and after a learned potential has taken the relaxation's first steps. No distortion of lower symmetry was looked for, except any that an order of spins or orbitals brings, so the crystal may be unstable against one.", "The lowest orders that were compared lie within 1 meV per magnetic atom of each other, so in this method the crystal would order only below about 10 K, if at all, unless other pairs of spins couple more strongly.", "Through its 5 O, Li shares a face with 1 Li, an edge with 1 Mn, and corners with 1 Mn and 5 P. Through its 6 O, Mn shares edges with 2 Li, and corners with 2 Li and 6 P. Through their 4 O, P1 and P3 each share corners with 2 Li, 2 Mn and 2 P (P–O–P 136 to 139°). Through its 4 O, P2 shares corners with 4 Li and 2 P (P–O–P 136°).", "Another structure of this formula, one from the Materials Project in space group P4/nbm, lies 19 meV per atom above the crystal.", "Not all of this formula's structures in our list were calculated, and another may lie nearer to the crystal in energy than the one that is 19 meV per atom higher.", "The relaxed crystal is itself among the listed phases, one from the Materials Project, and the Materials Project or the COD lists a sample in its space group.", "Occupations of the d shells' natural orbitals, out of 1 for each spin, with U = 1.7 eV on Mn: Mn, majority 1.00 × 3, 0.99 × 2 and minority 0.08, 0.07, 0.02 × 3.", "The band gap is direct, at Γ."]}, "run_times": {"relaxation_and_ground_state": ["The learned potential PET-OMat, first guess at the structure, which DFT may not use (76 atoms): 12 s on 4 vCPUs (Intel Xeon).", "r²SCAN+U single point, 14 runs (spin-polarised): from 18 s (76 atoms, 3×3×3 k-mesh, light settings) to 71 s (76 atoms, 54 k-points) on 16 vCPUs (AMD EPYC), summing to 7.9 min.", "r²SCAN+U relaxation, 2 runs (76 atoms, spin-polarised): 42 s (8 k-points, 8 steps) and 72 s (3×3×3 k-mesh, 10 steps) on 16 vCPUs (AMD EPYC).", "r²SCAN+U single point with band energies, 2 runs (76 atoms, 54 k-points, spin-polarised): 75 s (bands at 4 k-points) and 2.5 min (bands at 47 k-points) on 16 vCPUs (AMD EPYC).", "Together these used 3.6 vCPU-hours."]}}